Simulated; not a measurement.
{"formula": "HoOs2Si2", "space_group": "I4/mmm", "property": "Bader charges", "method": {"name": "r²SCAN, with Bader's analysis of the density", "program": "our DFT code", "known_error": "In our tests on ten compounds of lanthanides with 4f in the core, our DFT code's charge on the lanthanide was 0.03 to 0.08 e higher than VASP's, and no other element's differed by more."}, "notes": ["A Bader charge is not an oxidation state: in a salt it's usually smaller, and in an alloy it also counts how the atoms share the space.", "Our own script averages the atoms' charges, and gives any maximum of the density on a bond between two like atoms of a non-metal or metalloid to those atoms.", "Electrons between the atoms, as in an electride, count as an atom's unless the density has a maximum there.", "The values leave out spin–orbit coupling.", "The remaining notes are on the crystal's structure and ground state.", "Ho is calculated as trivalent, with its 4f electrons held in the core, so their moment and levels are left out. Its PAW file is pslibrary's, regenerated with an added f projector that was set by agreement with VASP.", "The ground state's values with spin–orbit coupling are our DFT code's without it, plus the changes that VASP finds in r²SCAN, since our DFT code can't add it with our PAW files that hold 4f electrons in the core."], "values": {"mean_charges_e": {"Ho": 1.73, "Os": -1.56, "Si": 0.7}, "mean_basin_volumes_Å3": {"Ho": 15.2, "Os": 21.7, "Si": 12.0}}, "structure": {"cell": {"a": 4.154, "c": 9.572}, "sites": [["Ho", "2a", 0, 0, 0], ["Os", "4d", 0, 0.5, 0.25], ["Si", "4e", 0, 0, 0.3714]], "relaxed_in": "r²SCAN", "starting_structure": "a measured one from the Crystallography Open Database"}, "ground_state": {"method": "r²SCAN", "program": "our DFT code", "energy_above_hull_meV_per_atom": 0, "magnetic_order_without_4f_moments": "none"}, "run_times": {"this_property": ["Our DFT code, r²SCAN single point with Bader charges (5 atoms, 1,152 k-points): 29 s on 4 vCPUs (AMD EPYC)."]}}